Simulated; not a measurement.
{"material": "amorphous Ho₀.₆Sc₀.₄O₁.₅ on 4H-SiC", "family": "amorphous insulators on GaN and silicon carbide", "design": {"channel": "4H-SiC", "host": "Ho", "guest": "Sc", "share": 0.4, "nitrogen": 0}, "what": "one periodic stack of amorphous Ho₀.₆Sc₀.₄O₁.₅ and 4H-SiC(0001), with two interfaces", "formula": "Ho23Sc15C120H24O69Si120", "method": "Quenched from the melt with the learned potential PET-MAD, and partly relaxed in r²SCAN (our DFT code) with the channel's inner planes held. The barriers use this stack's line-up, HSE06 edges for the channel, and dielectric-dependent PBE0 edges for the vibrating glass. The channel is two mirrored halves, whose backs are capped with hydrogen and face each other across a gap.", "check_against_measurements": {"summary": "Barriers for holes were compared with 18 photoemission values from three groups, mostly of simple oxides on GaN. A change of insulator within one group's values was 0.63 eV off, against 1.03 eV for predicting no change, but among the metal oxides alone it was hardly better than predicting no change. Barriers for electrons failed the same check (1.6 eV off, no better than no change), and oxynitrides, the interface's own dipole and the other properties are unchecked.", "properties": {"barrier for holes": {"bar": "missed, with an error in a change of 0.63 eV, where 0.5 was allowed and predicting no change gives 1.03", "least_change_taken_as_resolved": "0.65 eV"}}, "failed": {"barrier for electrons": "an error in a change of 1.63 eV, against a bar of 0.50 and 1.60 for predicting no change"}}, "known_limit": "Against 12 measured cases on GaN and SiC, ten of this method's conduction edges were within about 0.8 eV, as often high as low. MgO's was about 3 eV too low, and that of an oxide of Al and Ti 1.5 eV too high. So a change in the barrier for electrons between insulators was no better than predicting none. Where our DFT code holds a lanthanide's 4f shell in the core, it uses pslibrary's PAW files with an added f projector. That projector was set by agreement with VASP, so a repeat in VASP isn't wholly independent.", "caveats": ["The learned potential treated Ho as Y. DFT has Ho with its 4f shell in the core, so the edges leave out any 4f levels.", "By our own rule, a cell is partly crystallised if its cations' strongest Bragg peak is over half a perfect crystal's. Glassy ones have 0.15 to 0.4 of it, and some lie between.", "The hybrid's gaps of these glasses can miss those of real films by about 2 eV either way. Silica's is 9.9 eV against a measured 8.9 (Afanas'ev and Stesmans, 2000), and MgO's barriers on GaN are 2.3 eV for holes and 0.1 for electrons, against a measured 1.2 and 2.8 (Supardan and colleagues, 2019)."], "quench_ps": 13.8, "partly_crystallised": false, "strongest_bragg_peak_of_the_cations": 0.26, "barriers_ev": {"electrons": 0.043, "holes": 2.661}, "r2scan_gap_at_one_k_point_ev": 2.289, "largest_force_left_ev_angstrom": 0.528, "structure_from_learned_potential": {"lattice_angstrom": [[9.228, 5.328, 0.0], [-9.228, 5.328, 0.0], [0.0, 0.0, 44.563]], "sites_fractional": [["Si", 0.0018, 0.5043, 0.6133], ["Si", 0.1699, 0.8363, 0.6141], ["Si", 0.0013, 0.0014, 0.6138], ["Si", 0.1666, 0.3412, 0.6168], ["Si", 0.3335, 0.6703, 0.6159], ["Si", 0.3348, 0.1694, 0.6155], ["Si", 0.5001, 0.5033, 0.6172], ["Si", 0.667, 0.8385, 0.616], ["Si", 0.4994, 0.0029, 0.6144], ["Si", 0.6688, 0.3348, 0.6163], ["Si", 0.8328, 0.6697, 0.6144], ["Si", 0.8404, 0.1722, 0.6136], ["C", 0.1686, 0.6701, 0.6002], ["C", 0.3337, 0.0038, 0.6005], ["C", 0.1683, 0.1725, 0.602], ["C", 0.3346, 0.5028, 0.6021], ["C", 0.5007, 0.8361, 0.6012], ["C", 0.5015, 0.3368, 0.6021], ["C", 0.6656, 0.6697, 0.602], ["C", 0.8342, 0.001, 0.6005], ["C", 0.669, 0.1691, 0.601], ["C", 0.833, 0.5025, 0.601], ["C", 0.0013, 0.8344, 0.6004], ["C", 0.0042, 0.3394, 0.6], ["Si", 0.1673, 0.6672, 0.5582], ["Si", 0.3334, 0.0008, 0.5583], ["Si", 0.1672, 0.1684, 0.559], ["Si", 0.3334, 0.5001, 0.5592], ["Si", 0.5002, 0.8336, 0.5588], ["Si", 0.5002, 0.3341, 0.5592], ["Si", 0.6659, 0.6669, 0.559], ["Si", 0.8328, 0.9996, 0.5583], ["Si", 0.6669, 0.1672, 0.5587], ["Si", 0.8328, 0.5001, 0.5585], ["Si", 0.0001, 0.8332, 0.5582], ["Si", 0.0013, 0.3345, 0.5581], ["C", 0.1667, 0.5, 0.5444], ["C", 0.3333, 0.8333, 0.5444], ["C", 0.1667, 1.0, 0.5444], ["C", 0.3333, 0.3333, 0.5444], ["C", 0.5, 0.6667, 0.5444], ["C", 0.5, 0.1667, 0.5444], ["C", 0.6667, 0.5, 0.5444], ["C", 0.8333, 0.8333, 0.5444], ["C", 0.6667, 1.0, 0.5444], ["C", 0.8333, 0.3333, 0.5444], ["C", 0.0, 0.6667, 0.5444], ["C", 0.0, 0.1667, 0.5444], ["Si", 0.1667, 0.5, 0.5019], ["Si", 0.3333, 0.8333, 0.5019], ["Si", 0.1667, 1.0, 0.5019], ["Si", 0.3333, 0.3333, 0.5019], ["Si", 0.5, 0.6667, 0.5019], ["Si", 0.5, 0.1667, 0.5019], ["Si", 0.6667, 0.5, 0.5019], ["Si", 0.8333, 0.8333, 0.5019], ["Si", 0.6667, 1.0, 0.5019], ["Si", 0.8333, 0.3333, 0.5019], ["Si", 0.0, 0.6667, 0.5019], ["Si", 0.0, 0.1667, 0.5019], ["C", 0.1667, 0.6667, 0.4878], ["C", 0.3333, 0.0, 0.4878], ["C", 0.1667, 0.1667, 0.4878], ["C", 0.3333, 0.5, 0.4878], ["C", 0.5, 0.8333, 0.4878], ["C", 0.5, 0.3333, 0.4878], ["C", 0.6667, 0.6667, 0.4878], ["C", 0.8333, 0.0, 0.4878], ["C", 0.6667, 0.1667, 0.4878], ["C", 0.8333, 0.5, 0.4878], ["C", 0.0, 0.8333, 0.4878], ["C", 0.0, 0.3333, 0.4878], ["Si", 0.1667, 0.6667, 0.4454], ["Si", 0.3333, 0.0, 0.4454], ["Si", 0.1667, 0.1667, 0.4454], ["Si", 0.3333, 0.5, 0.4454], ["Si", 0.5, 0.8333, 0.4454], ["Si", 0.5, 0.3333, 0.4454], ["Si", 0.6667, 0.6667, 0.4454], ["Si", 0.8333, 0.0, 0.4454], ["Si", 0.6667, 0.1667, 0.4454], ["Si", 0.8333, 0.5, 0.4454], ["Si", 0.0, 0.8333, 0.4454], ["Si", 0.0, 0.3333, 0.4454], ["C", 1.0, 0.5, 0.4314], ["C", 0.1667, 0.8333, 0.4314], ["C", 0.0, 0.0, 0.4314], ["C", 0.1667, 0.3333, 0.4314], ["C", 0.3333, 0.6667, 0.4314], ["C", 0.3333, 0.1667, 0.4314], ["C", 0.5, 0.5, 0.4314], ["C", 0.6667, 0.8333, 0.4314], ["C", 0.5, 1.0, 0.4314], ["C", 0.6667, 0.3333, 0.4314], ["C", 0.8333, 0.6667, 0.4314], ["C", 0.8333, 0.1667, 0.4314], ["Si", 1.0, 0.5, 0.3889], ["Si", 0.1667, 0.8333, 0.3889], ["Si", 0.0, 0.0, 0.3889], ["Si", 0.1667, 0.3333, 0.3889], ["Si", 0.3333, 0.6667, 0.3889], ["Si", 0.3333, 0.1667, 0.3889], ["Si", 0.5, 0.5, 0.3889], ["Si", 0.6667, 0.8333, 0.3889], ["Si", 0.5, 1.0, 0.3889], ["Si", 0.6667, 0.3333, 0.3889], ["Si", 0.8333, 0.6667, 0.3889], ["Si", 0.8333, 0.1667, 0.3889], ["C", 0.1667, 0.6667, 0.3748], ["C", 0.3333, 0.0, 0.3748], ["C", 0.1667, 0.1667, 0.3748], ["C", 0.3333, 0.5, 0.3748], ["C", 0.5, 0.8333, 0.3748], ["C", 0.5, 0.3333, 0.3748], ["C", 0.6667, 0.6667, 0.3748], ["C", 0.8333, 0.0, 0.3748], ["C", 0.6667, 0.1667, 0.3748], ["C", 0.8333, 0.5, 0.3748], ["C", 0.0, 0.8333, 0.3748], ["C", 0.0, 0.3333, 0.3748], ["H", 0.1667, 0.6667, 0.3508], ["H", 0.3333, 0.0, 0.3508], ["H", 0.1667, 0.1667, 0.3508], ["H", 0.3333, 0.5, 0.3508], ["H", 0.5, 0.8333, 0.3508], ["H", 0.5, 0.3333, 0.3508], ["H", 0.6667, 0.6667, 0.3508], ["H", 0.8333, 0.0, 0.3508], ["H", 0.6667, 0.1667, 0.3508], ["H", 0.8333, 0.5, 0.3508], ["H", 0.0, 0.8333, 0.3508], ["H", 0.0, 0.3333, 0.3508], ["Si", 0.0009, 0.4951, 0.9992], ["Si", 0.1643, 0.8329, 0.0], ["Si", 0.9952, 0.0004, 0.9991], ["Si", 0.1701, 0.3359, 0.9982], ["Si", 0.335, 0.6662, 0.9999], ["Si", 0.3343, 0.1679, 0.0023], ["Si", 0.5037, 0.4981, 0.0016], ["Si", 0.6634, 0.8343, 0.0005], ["Si", 0.4979, 0.9993, 0.999], ["Si", 0.6709, 0.3339, 0.9995], ["Si", 0.8348, 0.6691, 0.9976], ["Si", 0.8308, 0.1646, 0.9993], ["C", 0.1669, 0.6659, 0.0132], ["C", 0.3317, 0.9989, 0.0142], ["C", 0.1646, 0.1668, 0.0133], ["C", 0.3352, 0.4996, 0.0138], ["C", 0.4978, 0.8335, 0.0144], ["C", 0.503, 0.3325, 0.0151], ["C", 0.6687, 0.6678, 0.0135], ["C", 0.8316, 0.9992, 0.0142], ["C", 0.6652, 0.1656, 0.0136], ["C", 0.8361, 0.5025, 0.0129], ["C", 0.9983, 0.8348, 0.0134], ["C", 0.0016, 0.3308, 0.0136], ["Si", 0.1667, 0.6665, 0.056], ["Si", 0.3331, 0.9995, 0.0565], ["Si", 0.1655, 0.1666, 0.0562], ["Si", 0.3332, 0.4998, 0.0564], ["Si", 0.4995, 0.8335, 0.0565], ["Si", 0.501, 0.3332, 0.057], ["Si", 0.6676, 0.667, 0.0562], ["Si", 0.8332, 1.0, 0.0564], ["Si", 0.6664, 0.1664, 0.0561], ["Si", 0.834, 0.5007, 0.0558], ["Si", 0.9992, 0.8334, 0.0561], ["Si", 0.0004, 0.3328, 0.056], ["C", 0.1667, 0.5, 0.0705], ["C", 0.3333, 0.8333, 0.0705], ["C", 0.1667, 1.0, 0.0705], ["C", 0.3333, 0.3333, 0.0705], ["C", 0.5, 0.6667, 0.0705], ["C", 0.5, 0.1667, 0.0705], ["C", 0.6667, 0.5, 0.0705], ["C", 0.8333, 0.8333, 0.0705], ["C", 0.6667, 1.0, 0.0705], ["C", 0.8333, 0.3333, 0.0705], ["C", 0.0, 0.6667, 0.0705], ["C", 0.0, 0.1667, 0.0705], ["Si", 0.1667, 0.5, 0.113], ["Si", 0.3333, 0.8333, 0.113], ["Si", 0.1667, 1.0, 0.113], ["Si", 0.3333, 0.3333, 0.113], ["Si", 0.5, 0.6667, 0.113], ["Si", 0.5, 0.1667, 0.113], ["Si", 0.6667, 0.5, 0.113], ["Si", 0.8333, 0.8333, 0.113], ["Si", 0.6667, 1.0, 0.113], ["Si", 0.8333, 0.3333, 0.113], ["Si", 0.0, 0.6667, 0.113], ["Si", 0.0, 0.1667, 0.113], ["C", 0.1667, 0.6667, 0.1272], ["C", 0.3333, 0.0, 0.1272], ["C", 0.1667, 0.1667, 0.1272], ["C", 0.3333, 0.5, 0.1272], ["C", 0.5, 0.8333, 0.1272], ["C", 0.5, 0.3333, 0.1272], ["C", 0.6667, 0.6667, 0.1272], ["C", 0.8333, 0.0, 0.1272], ["C", 0.6667, 0.1667, 0.1272], ["C", 0.8333, 0.5, 0.1272], ["C", 0.0, 0.8333, 0.1272], ["C", 0.0, 0.3333, 0.1272], ["Si", 0.1667, 0.6667, 0.1695], ["Si", 0.3333, 0.0, 0.1695], ["Si", 0.1667, 0.1667, 0.1695], ["Si", 0.3333, 0.5, 0.1695], ["Si", 0.5, 0.8333, 0.1695], ["Si", 0.5, 0.3333, 0.1695], ["Si", 0.6667, 0.6667, 0.1695], ["Si", 0.8333, 0.0, 0.1695], ["Si", 0.6667, 0.1667, 0.1695], ["Si", 0.8333, 0.5, 0.1695], ["Si", 0.0, 0.8333, 0.1695], ["Si", 0.0, 0.3333, 0.1695], ["C", 1.0, 0.5, 0.1835], ["C", 0.1667, 0.8333, 0.1835], ["C", 0.0, 0.0, 0.1835], ["C", 0.1667, 0.3333, 0.1835], ["C", 0.3333, 0.6667, 0.1835], ["C", 0.3333, 0.1667, 0.1835], ["C", 0.5, 0.5, 0.1835], ["C", 0.6667, 0.8333, 0.1835], ["C", 0.5, 1.0, 0.1835], ["C", 0.6667, 0.3333, 0.1835], ["C", 0.8333, 0.6667, 0.1835], ["C", 0.8333, 0.1667, 0.1835], ["Si", 1.0, 0.5, 0.226], ["Si", 0.1667, 0.8333, 0.226], ["Si", 0.0, 0.0, 0.226], ["Si", 0.1667, 0.3333, 0.226], ["Si", 0.3333, 0.6667, 0.226], ["Si", 0.3333, 0.1667, 0.226], ["Si", 0.5, 0.5, 0.226], ["Si", 0.6667, 0.8333, 0.226], ["Si", 0.5, 1.0, 0.226], ["Si", 0.6667, 0.3333, 0.226], ["Si", 0.8333, 0.6667, 0.226], ["Si", 0.8333, 0.1667, 0.226], ["C", 0.1667, 0.6667, 0.2402], ["C", 0.3333, 0.0, 0.2402], ["C", 0.1667, 0.1667, 0.2402], ["C", 0.3333, 0.5, 0.2402], ["C", 0.5, 0.8333, 0.2402], ["C", 0.5, 0.3333, 0.2402], ["C", 0.6667, 0.6667, 0.2402], ["C", 0.8333, 0.0, 0.2402], ["C", 0.6667, 0.1667, 0.2402], ["C", 0.8333, 0.5, 0.2402], ["C", 0.0, 0.8333, 0.2402], ["C", 0.0, 0.3333, 0.2402], ["H", 0.1667, 0.6667, 0.2642], ["H", 0.3333, 0.0, 0.2642], ["H", 0.1667, 0.1667, 0.2642], ["H", 0.3333, 0.5, 0.2642], ["H", 0.5, 0.8333, 0.2642], ["H", 0.5, 0.3333, 0.2642], ["H", 0.6667, 0.6667, 0.2642], ["H", 0.8333, 0.0, 0.2642], ["H", 0.6667, 0.1667, 0.2642], ["H", 0.8333, 0.5, 0.2642], ["H", 0.0, 0.8333, 0.2642], ["H", 0.0, 0.3333, 0.2642], ["O", 0.0593, 0.2112, 0.8356], ["O", 0.0159, 0.7793, 0.7783], ["Ho", 0.4628, 0.6645, 0.6872], ["O", 0.2243, 0.7479, 0.9124], ["Sc", 0.3602, 0.7385, 0.81], ["O", 0.019, 0.451, 0.8336], ["Sc", 0.53, 0.7716, 0.8708], ["O", 0.9345, 0.5353, 0.7085], ["O", 0.3904, 0.4915, 0.7242], ["O", 0.1802, 0.6367, 0.7819], ["O", 0.6703, 0.6672, 0.7977], ["Ho", 0.545, 0.0581, 0.8434], ["O", 0.5965, 0.1528, 0.769], ["O", 0.8521, 0.5703, 0.8932], ["Sc", 0.3631, 0.2501, 0.8769], ["Sc", 0.9997, 0.5942, 0.8069], ["O", 0.8382, 0.6785, 0.6518], ["Sc", 0.1454, 0.9253, 0.8131], ["O", 0.5008, 0.5061, 0.6546], ["Ho", 0.334, 0.9819, 0.6868], ["O", 0.849, 0.014, 0.7816], ["O", 0.2333, 0.082, 0.8464], ["Ho", 0.838, 0.8467, 0.6837], ["O", 0.8622, 0.1828, 0.6493], ["O", 0.8821, 0.2545, 0.7076], ["O", 0.3327, 0.1662, 0.6529], ["Ho", 0.9449, 0.2527, 0.7999], ["O", 0.5412, 0.885, 0.7057], ["O", 0.3652, 0.106, 0.906], ["Ho", 0.1743, 0.0121, 0.9361], ["O", 0.7556, 0.214, 0.8288], ["Ho", 0.579, 0.5154, 0.8355], ["Sc", 0.2615, 0.5235, 0.7528], ["Ho", 0.5809, 0.577, 0.7534], ["O", 0.994, 0.385, 0.8962], ["O", 0.0029, 0.4839, 0.9629], ["Ho", 0.2493, 0.8832, 0.8762], ["O", 0.5824, 0.8798, 0.8274], ["Sc", 0.5052, 0.3006, 0.9395], ["Ho", 0.1093, 0.7141, 0.7401], ["O", 0.0823, 0.7482, 0.8418], ["Sc", 0.4237, 0.8314, 0.9331], ["O", 0.346, 0.92, 0.8182], ["O", 0.195, 0.0831, 0.7798], ["Ho", 0.9857, 0.2295, 0.93], ["O", 0.1539, 0.8337, 0.9631], ["O", 0.0367, 0.8783, 0.8956], ["Sc", 0.0376, 0.4196, 0.6859], ["Ho", 0.5209, 0.3447, 0.6847], ["Ho", 0.4051, 0.1719, 0.7513], ["O", 0.4858, 0.9298, 0.8838], ["O", 0.8684, 0.0194, 0.9003], ["Ho", 0.1414, 0.1657, 0.6808], ["O", 0.5077, 0.4837, 0.9646], ["O", 0.1584, 0.3479, 0.6545], ["O", 0.0557, 0.8329, 0.7058], ["Sc", 0.3845, 0.5137, 0.9373], ["O", 0.1939, 0.576, 0.7153], ["O", 0.1643, 0.2287, 0.8953], ["Ho", 0.6861, 0.0851, 0.6795], ["O", 0.8762, 0.4174, 0.7773], ["O", 0.6692, 0.8452, 0.6534], ["O", 0.8435, 0.683, 0.9602], ["O", 0.4823, 0.9873, 0.9626], ["Sc", 0.7564, 0.8604, 0.8148], ["O", 0.8289, 0.1598, 0.9633], ["Ho", 0.7846, 0.8281, 0.9308], ["O", 0.0039, 0.9966, 0.6503], ["O", 0.3437, 0.6604, 0.9627], ["O", 0.1695, 0.3472, 0.7801], ["Sc", 0.997, 0.6751, 0.6737], ["Ho", 0.6674, 0.3287, 0.8012], ["O", 0.4917, 0.0045, 0.6509], ["O", 0.6885, 0.7218, 0.7178], ["O", 0.6566, 0.8368, 0.9641], ["Ho", 0.0017, 0.6307, 0.9324], ["O", 0.4693, 0.3489, 0.7916], ["Ho", 0.987, 0.9609, 0.7538], ["O", 0.1735, 0.8339, 0.6511], ["Sc", 0.0237, 0.058, 0.8691], ["O", 0.6679, 0.3326, 0.6528], ["O", 0.5644, 0.2875, 0.8514], ["O", 0.1863, 0.3468, 0.9606], ["Sc", 0.2529, 0.2585, 0.8089], ["O", 0.671, 0.3376, 0.9629], ["O", 0.9655, 0.0378, 0.7116], ["O", 0.9475, 0.9042, 0.8338], ["Ho", 0.5253, 0.9302, 0.7501], ["O", 0.0047, 0.5133, 0.6502], ["O", 0.9891, 0.0032, 0.961], ["Sc", 0.8958, 0.7234, 0.8622], ["O", 0.4477, 0.7081, 0.77], ["O", 0.8039, 0.5342, 0.8306], ["Ho", 0.1667, 0.4193, 0.8631], ["O", 0.5084, 0.7069, 0.9135], ["O", 0.3246, 0.9249, 0.7384], ["Ho", 0.7706, 0.3401, 0.7322], ["O", 0.6003, 0.3986, 0.7343], ["O", 0.3509, 0.3901, 0.845], ["O", 0.4608, 0.4101, 0.9081], ["O", 0.341, 0.6457, 0.85], ["O", 0.3372, 0.1747, 0.9653], ["O", 0.3317, 0.6699, 0.6521], ["Ho", 0.8353, 0.3922, 0.8663], ["O", 0.6901, 0.72, 0.8604], ["O", 0.5624, 0.1633, 0.706], ["O", 0.3088, 0.1671, 0.7089]]}, "structure_after_r2scan": {"lattice_angstrom": [[9.228, 5.328, 0.0], [-9.228, 5.328, 0.0], [0.0, 0.0, 44.563]], "sites_fractional": [["Si", 0.9988, 0.5033, 0.6134], ["Si", 0.1649, 0.8335, 0.6141], ["Si", 0.9959, 0.9983, 0.6146], ["Si", 0.1637, 0.338, 0.617], ["Si", 0.3287, 0.6688, 0.6151], ["Si", 0.3309, 0.1664, 0.6157], ["Si", 0.4971, 0.5015, 0.6175], ["Si", 0.6626, 0.8366, 0.6149], ["Si", 0.4947, 0.9993, 0.6146], ["Si", 0.6651, 0.3332, 0.6169], ["Si", 0.8295, 0.6692, 0.6153], ["Si", 0.8371, 0.1721, 0.6141], ["C", 0.1647, 0.6684, 0.5999], ["C", 0.3303, 0.0015, 0.6007], ["C", 0.1642, 0.1691, 0.6026], ["C", 0.3317, 0.501, 0.6023], ["C", 0.4966, 0.8341, 0.6007], ["C", 0.498, 0.3349, 0.6026], ["C", 0.6628, 0.6678, 0.6022], ["C", 0.8315, 0.0011, 0.6008], ["C", 0.6653, 0.1673, 0.6016], ["C", 0.8297, 0.5016, 0.6016], ["C", 0.9973, 0.8331, 0.6008], ["C", 0.0016, 0.3382, 0.6004], ["Si", 0.1665, 0.667, 0.5581], ["Si", 0.3328, 0.0003, 0.5584], ["Si", 0.1664, 0.1676, 0.5591], ["Si", 0.3329, 0.4997, 0.5592], ["Si", 0.4995, 0.8334, 0.5585], ["Si", 0.4996, 0.3337, 0.5593], ["Si", 0.6657, 0.6664, 0.559], ["Si", 0.8327, 0.9998, 0.5585], ["Si", 0.6662, 0.1668, 0.5589], ["Si", 0.8323, 0.5001, 0.5588], ["Si", 0.9993, 0.8329, 0.5584], ["Si", 0.0009, 0.3343, 0.5583], ["C", 0.1667, 0.5, 0.5444], ["C", 0.3333, 0.8333, 0.5444], ["C", 0.1667, 1.0, 0.5444], ["C", 0.3333, 0.3333, 0.5444], ["C", 0.5, 0.6667, 0.5444], ["C", 0.5, 0.1667, 0.5444], ["C", 0.6667, 0.5, 0.5444], ["C", 0.8333, 0.8333, 0.5444], ["C", 0.6667, 1.0, 0.5444], ["C", 0.8333, 0.3333, 0.5444], ["C", 0.0, 0.6667, 0.5444], ["C", 0.0, 0.1667, 0.5444], ["Si", 0.1667, 0.5, 0.5019], ["Si", 0.3333, 0.8333, 0.5019], ["Si", 0.1667, 1.0, 0.5019], ["Si", 0.3333, 0.3333, 0.5019], ["Si", 0.5, 0.6667, 0.5019], ["Si", 0.5, 0.1667, 0.5019], ["Si", 0.6667, 0.5, 0.5019], ["Si", 0.8333, 0.8333, 0.5019], ["Si", 0.6667, 1.0, 0.5019], ["Si", 0.8333, 0.3333, 0.5019], ["Si", 0.0, 0.6667, 0.5019], ["Si", 0.0, 0.1667, 0.5019], ["C", 0.1667, 0.6667, 0.4878], ["C", 0.3333, 0.0, 0.4878], ["C", 0.1667, 0.1667, 0.4878], ["C", 0.3333, 0.5, 0.4878], ["C", 0.5, 0.8333, 0.4878], ["C", 0.5, 0.3333, 0.4878], ["C", 0.6667, 0.6667, 0.4878], ["C", 0.8333, 0.0, 0.4878], ["C", 0.6667, 0.1667, 0.4878], ["C", 0.8333, 0.5, 0.4878], ["C", 0.0, 0.8333, 0.4878], ["C", 0.0, 0.3333, 0.4878], ["Si", 0.1667, 0.6667, 0.4454], ["Si", 0.3333, 0.0, 0.4454], ["Si", 0.1667, 0.1667, 0.4454], ["Si", 0.3333, 0.5, 0.4454], ["Si", 0.5, 0.8333, 0.4454], ["Si", 0.5, 0.3333, 0.4454], ["Si", 0.6667, 0.6667, 0.4454], ["Si", 0.8333, 0.0, 0.4454], ["Si", 0.6667, 0.1667, 0.4454], ["Si", 0.8333, 0.5, 0.4454], ["Si", 0.0, 0.8333, 0.4454], ["Si", 0.0, 0.3333, 0.4454], ["C", 1.0, 0.5, 0.4314], ["C", 0.1667, 0.8333, 0.4314], ["C", 0.0, 0.0, 0.4314], ["C", 0.1667, 0.3333, 0.4314], ["C", 0.3333, 0.6667, 0.4314], ["C", 0.3333, 0.1667, 0.4314], ["C", 0.5, 0.5, 0.4314], ["C", 0.6667, 0.8333, 0.4314], ["C", 0.5, 1.0, 0.4314], ["C", 0.6667, 0.3333, 0.4314], ["C", 0.8333, 0.6667, 0.4314], ["C", 0.8333, 0.1667, 0.4314], ["Si", 1.0, 0.5, 0.3889], ["Si", 0.1667, 0.8333, 0.3889], ["Si", 0.0, 0.0, 0.3889], ["Si", 0.1667, 0.3333, 0.3889], ["Si", 0.3333, 0.6667, 0.3889], ["Si", 0.3333, 0.1667, 0.3889], ["Si", 0.5, 0.5, 0.3889], ["Si", 0.6667, 0.8333, 0.3889], ["Si", 0.5, 1.0, 0.3889], ["Si", 0.6667, 0.3333, 0.3889], ["Si", 0.8333, 0.6667, 0.3889], ["Si", 0.8333, 0.1667, 0.3889], ["C", 0.1667, 0.6667, 0.3748], ["C", 0.3333, 0.0, 0.3748], ["C", 0.1667, 0.1667, 0.3748], ["C", 0.3333, 0.5, 0.3748], ["C", 0.5, 0.8333, 0.3748], ["C", 0.5, 0.3333, 0.3748], ["C", 0.6667, 0.6667, 0.3748], ["C", 0.8333, 0.0, 0.3748], ["C", 0.6667, 0.1667, 0.3748], ["C", 0.8333, 0.5, 0.3748], ["C", 0.0, 0.8333, 0.3748], ["C", 0.0, 0.3333, 0.3748], ["H", 0.1667, 0.6667, 0.3508], ["H", 0.3333, 0.0, 0.3508], ["H", 0.1667, 0.1667, 0.3508], ["H", 0.3333, 0.5, 0.3508], ["H", 0.5, 0.8333, 0.3508], ["H", 0.5, 0.3333, 0.3508], ["H", 0.6667, 0.6667, 0.3508], ["H", 0.8333, 0.0, 0.3508], ["H", 0.6667, 0.1667, 0.3508], ["H", 0.8333, 0.5, 0.3508], ["H", 0.0, 0.8333, 0.3508], ["H", 0.0, 0.3333, 0.3508], ["Si", 0.0008, 0.4956, 0.9995], ["Si", 0.1642, 0.8314, 0.9995], ["Si", 0.9955, 0.9984, 0.9987], ["Si", 0.1675, 0.3328, 0.9982], ["Si", 0.3349, 0.6641, 0.0], ["Si", 0.3328, 0.1647, 0.0015], ["Si", 0.5025, 0.4967, 0.0016], ["Si", 0.6639, 0.8345, 0.0003], ["Si", 0.4972, 0.9965, 0.9988], ["Si", 0.671, 0.3323, 0.9998], ["Si", 0.8344, 0.6666, 0.998], ["Si", 0.8315, 0.1646, 0.9989], ["C", 0.1676, 0.6657, 0.0132], ["C", 0.3314, 0.9975, 0.0139], ["C", 0.1645, 0.165, 0.0129], ["C", 0.334, 0.4971, 0.0137], ["C", 0.4979, 0.8319, 0.0144], ["C", 0.5016, 0.3306, 0.0146], ["C", 0.6678, 0.6666, 0.0132], ["C", 0.8323, 0.9988, 0.0139], ["C", 0.6651, 0.1637, 0.0134], ["C", 0.8354, 0.501, 0.0133], ["C", 0.9983, 0.8331, 0.0132], ["C", 0.001, 0.3305, 0.0135], ["Si", 0.167, 0.6667, 0.056], ["Si", 0.333, 0.9992, 0.0563], ["Si", 0.1654, 0.1662, 0.056], ["Si", 0.3329, 0.4992, 0.0564], ["Si", 0.4995, 0.8333, 0.0564], ["Si", 0.5005, 0.3326, 0.0568], ["Si", 0.6674, 0.6669, 0.0561], ["Si", 0.8334, 0.9999, 0.0562], ["Si", 0.6663, 0.1658, 0.056], ["Si", 0.8338, 0.5005, 0.056], ["Si", 0.9993, 0.8332, 0.056], ["Si", 0.0003, 0.3326, 0.056], ["C", 0.1667, 0.5, 0.0705], ["C", 0.3333, 0.8333, 0.0705], ["C", 0.1667, 1.0, 0.0705], ["C", 0.3333, 0.3333, 0.0705], ["C", 0.5, 0.6667, 0.0705], ["C", 0.5, 0.1667, 0.0705], ["C", 0.6667, 0.5, 0.0705], ["C", 0.8333, 0.8333, 0.0705], ["C", 0.6667, 1.0, 0.0705], ["C", 0.8333, 0.3333, 0.0705], ["C", 0.0, 0.6667, 0.0705], ["C", 0.0, 0.1667, 0.0705], ["Si", 0.1667, 0.5, 0.113], ["Si", 0.3333, 0.8333, 0.113], ["Si", 0.1667, 1.0, 0.113], ["Si", 0.3333, 0.3333, 0.113], ["Si", 0.5, 0.6667, 0.113], ["Si", 0.5, 0.1667, 0.113], ["Si", 0.6667, 0.5, 0.113], ["Si", 0.8333, 0.8333, 0.113], ["Si", 0.6667, 1.0, 0.113], ["Si", 0.8333, 0.3333, 0.113], ["Si", 0.0, 0.6667, 0.113], ["Si", 0.0, 0.1667, 0.113], ["C", 0.1667, 0.6667, 0.1272], ["C", 0.3333, 0.0, 0.1272], ["C", 0.1667, 0.1667, 0.1272], ["C", 0.3333, 0.5, 0.1272], ["C", 0.5, 0.8333, 0.1272], ["C", 0.5, 0.3333, 0.1272], ["C", 0.6667, 0.6667, 0.1272], ["C", 0.8333, 0.0, 0.1272], ["C", 0.6667, 0.1667, 0.1272], ["C", 0.8333, 0.5, 0.1272], ["C", 0.0, 0.8333, 0.1272], ["C", 0.0, 0.3333, 0.1272], ["Si", 0.1667, 0.6667, 0.1695], ["Si", 0.3333, 0.0, 0.1695], ["Si", 0.1667, 0.1667, 0.1695], ["Si", 0.3333, 0.5, 0.1695], ["Si", 0.5, 0.8333, 0.1695], ["Si", 0.5, 0.3333, 0.1695], ["Si", 0.6667, 0.6667, 0.1695], ["Si", 0.8333, 0.0, 0.1695], ["Si", 0.6667, 0.1667, 0.1695], ["Si", 0.8333, 0.5, 0.1695], ["Si", 0.0, 0.8333, 0.1695], ["Si", 0.0, 0.3333, 0.1695], ["C", 1.0, 0.5, 0.1835], ["C", 0.1667, 0.8333, 0.1835], ["C", 0.0, 0.0, 0.1835], ["C", 0.1667, 0.3333, 0.1835], ["C", 0.3333, 0.6667, 0.1835], ["C", 0.3333, 0.1667, 0.1835], ["C", 0.5, 0.5, 0.1835], ["C", 0.6667, 0.8333, 0.1835], ["C", 0.5, 1.0, 0.1835], ["C", 0.6667, 0.3333, 0.1835], ["C", 0.8333, 0.6667, 0.1835], ["C", 0.8333, 0.1667, 0.1835], ["Si", 1.0, 0.5, 0.226], ["Si", 0.1667, 0.8333, 0.226], ["Si", 0.0, 0.0, 0.226], ["Si", 0.1667, 0.3333, 0.226], ["Si", 0.3333, 0.6667, 0.226], ["Si", 0.3333, 0.1667, 0.226], ["Si", 0.5, 0.5, 0.226], ["Si", 0.6667, 0.8333, 0.226], ["Si", 0.5, 1.0, 0.226], ["Si", 0.6667, 0.3333, 0.226], ["Si", 0.8333, 0.6667, 0.226], ["Si", 0.8333, 0.1667, 0.226], ["C", 0.1667, 0.6667, 0.2402], ["C", 0.3333, 0.0, 0.2402], ["C", 0.1667, 0.1667, 0.2402], ["C", 0.3333, 0.5, 0.2402], ["C", 0.5, 0.8333, 0.2402], ["C", 0.5, 0.3333, 0.2402], ["C", 0.6667, 0.6667, 0.2402], ["C", 0.8333, 0.0, 0.2402], ["C", 0.6667, 0.1667, 0.2402], ["C", 0.8333, 0.5, 0.2402], ["C", 0.0, 0.8333, 0.2402], ["C", 0.0, 0.3333, 0.2402], ["H", 0.1667, 0.6667, 0.2642], ["H", 0.3333, 0.0, 0.2642], ["H", 0.1667, 0.1667, 0.2642], ["H", 0.3333, 0.5, 0.2642], ["H", 0.5, 0.8333, 0.2642], ["H", 0.5, 0.3333, 0.2642], ["H", 0.6667, 0.6667, 0.2642], ["H", 0.8333, 0.0, 0.2642], ["H", 0.6667, 0.1667, 0.2642], ["H", 0.8333, 0.5, 0.2642], ["H", 0.0, 0.8333, 0.2642], ["H", 0.0, 0.3333, 0.2642], ["O", 0.0562, 0.1799, 0.835], ["O", 0.0182, 0.7434, 0.7776], ["Ho", 0.4341, 0.6405, 0.6849], ["O", 0.2261, 0.7237, 0.913], ["Sc", 0.3643, 0.7158, 0.8102], ["O", 0.0201, 0.421, 0.8327], ["Sc", 0.5269, 0.7387, 0.8712], ["O", 0.938, 0.5212, 0.709], ["O", 0.4134, 0.4915, 0.7226], ["O", 0.186, 0.61, 0.7813], ["O", 0.6603, 0.6332, 0.7986], ["Ho", 0.5445, 0.0298, 0.8456], ["O", 0.6001, 0.1299, 0.7671], ["O", 0.858, 0.5392, 0.8928], ["Sc", 0.3592, 0.2178, 0.8767], ["Sc", 0.9987, 0.5647, 0.8057], ["O", 0.8322, 0.6803, 0.6532], ["Sc", 0.1416, 0.8955, 0.8126], ["O", 0.4945, 0.5027, 0.6553], ["Ho", 0.3188, 0.972, 0.6863], ["O", 0.8456, 0.983, 0.7816], ["O", 0.2264, 0.0529, 0.8454], ["Ho", 0.8142, 0.8437, 0.6841], ["O", 0.8571, 0.1869, 0.6501], ["O", 0.871, 0.2336, 0.7074], ["O", 0.3265, 0.1603, 0.6534], ["Ho", 0.9453, 0.2213, 0.799], ["O", 0.5866, 0.8622, 0.7062], ["O", 0.3557, 0.0659, 0.9033], ["Ho", 0.1724, 0.0064, 0.9341], ["O", 0.7559, 0.1808, 0.8289], ["Ho", 0.5775, 0.4807, 0.8355], ["Sc", 0.2705, 0.5029, 0.7526], ["Ho", 0.5981, 0.5686, 0.7525], ["O", 0.9949, 0.3389, 0.8939], ["O", 0.0042, 0.4904, 0.9633], ["Ho", 0.2455, 0.8526, 0.8764], ["O", 0.5819, 0.8525, 0.8289], ["Sc", 0.5078, 0.3049, 0.9409], ["Ho", 0.122, 0.6943, 0.7395], ["O", 0.0792, 0.7165, 0.8412], ["Sc", 0.4318, 0.8249, 0.9333], ["O", 0.347, 0.8933, 0.8203], ["O", 0.1934, 0.0486, 0.7789], ["Ho", 0.9822, 0.1924, 0.9301], ["O", 0.1524, 0.832, 0.9624], ["O", 0.0368, 0.846, 0.895], ["Sc", 0.0194, 0.3982, 0.684], ["Ho", 0.5114, 0.3331, 0.6852], ["Ho", 0.4068, 0.1466, 0.7507], ["O", 0.487, 0.9009, 0.8849], ["O", 0.8629, 0.9846, 0.9002], ["Ho", 0.1361, 0.1551, 0.6812], ["O", 0.5048, 0.481, 0.9641], ["O", 0.156, 0.3408, 0.6551], ["O", 0.0791, 0.8263, 0.7074], ["Sc", 0.371, 0.5002, 0.9377], ["O", 0.1982, 0.5477, 0.7143], ["O", 0.1592, 0.178, 0.8969], ["Ho", 0.6758, 0.0685, 0.6788], ["O", 0.8727, 0.385, 0.7773], ["O", 0.6586, 0.8429, 0.6521], ["O", 0.8409, 0.6769, 0.9603], ["O", 0.4804, 0.9803, 0.9624], ["Sc", 0.7519, 0.8297, 0.8147], ["O", 0.8338, 0.1632, 0.9629], ["Ho", 0.7655, 0.7989, 0.9313], ["O", 0.9911, 0.9891, 0.6515], ["O", 0.3464, 0.6543, 0.963], ["O", 0.1751, 0.3253, 0.7801], ["Sc", 0.9899, 0.6698, 0.675], ["Ho", 0.6671, 0.292, 0.8022], ["O", 0.4828, 0.9947, 0.6513], ["O", 0.7649, 0.7368, 0.7278], ["O", 0.657, 0.8393, 0.9638], ["Ho", 0.0048, 0.6325, 0.9328], ["O", 0.4696, 0.3096, 0.7919], ["Ho", 0.9665, 0.9123, 0.7506], ["O", 0.1622, 0.8285, 0.651], ["Sc", 0.0185, 0.0232, 0.8686], ["O", 0.6614, 0.3302, 0.6535], ["O", 0.5645, 0.2565, 0.8522], ["O", 0.1802, 0.3381, 0.9604], ["Sc", 0.2517, 0.2242, 0.8079], ["O", 0.6726, 0.337, 0.9632], ["O", 0.9664, 0.0239, 0.7115], ["O", 0.9423, 0.8693, 0.8333], ["Ho", 0.5406, 0.9118, 0.7489], ["O", 0.0008, 0.5128, 0.6504], ["O", 0.9908, 0.0006, 0.9606], ["Sc", 0.8932, 0.6895, 0.862], ["O", 0.457, 0.6936, 0.7694], ["O", 0.8021, 0.5009, 0.8301], ["Ho", 0.1649, 0.3868, 0.8611], ["O", 0.5161, 0.6902, 0.9148], ["O", 0.3388, 0.8983, 0.736], ["Ho", 0.7675, 0.3232, 0.7324], ["O", 0.5988, 0.3816, 0.7331], ["O", 0.3487, 0.3569, 0.8442], ["O", 0.4409, 0.3864, 0.9078], ["O", 0.3387, 0.6151, 0.8499], ["O", 0.3349, 0.1671, 0.9641], ["O", 0.3191, 0.669, 0.6514], ["Ho", 0.8418, 0.3623, 0.8662], ["O", 0.6851, 0.6834, 0.8606], ["O", 0.5536, 0.1424, 0.706], ["O", 0.3052, 0.1553, 0.7094]]}, "definitions": "The barrier for holes is the channel's valence edge less the insulator's, and that for electrons is the insulator's conduction edge less the channel's. By our own rule, the glass's valence edge passes over one filled level for every 20 anions, which in oxides usually puts it 0.2 to 0.7 eV under the highest, and with nitrogen can put it further. Its conduction edge passes over up to as many empty levels that are spread over fewer than ten atoms.", "run_times": ["r²SCAN and HSE06 on the channel's crystal in our DFT code (8 atoms): 8 s on 16 vCPUs (Intel Xeon).", "melt, quench and vibrations of the glass with PET-MAD, 6 runs (100 atoms): 1,710 to 2,036 s each on 4 vCPUs (AMD EPYC).", "r²SCAN relaxation of the glass in our DFT code, 6 runs (100 atoms): 147 to 915 s each on 16 vCPUs (AMD EPYC, Intel Xeon).", "levels of the glass in our DFT code, once with HSE06 and twice with dielectric-dependent PBE0, 6 runs (100 atoms): 235 to 449 s each on 16 vCPUs (AMD EPYC, Intel Xeon).", "melt and quench of the insulator on the channel with PET-MAD, 10 runs (275 atoms): 634 to 1,998 s each on 16 vCPUs (AMD EPYC, Intel Xeon).", "r²SCAN relaxation of the stack in our DFT code, 10 runs (371 atoms): 213 to 858 s each on 16 vCPUs (AMD EPYC, Intel Xeon)."]}